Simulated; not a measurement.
{"formula": "Na2TlSbBr6", "space_group": "R3", "property": "electric field gradients and quadrupole couplings", "method": {"name": "r²SCAN+rVV10", "program": "dft", "known_error": "In our tests on 74 crystals, 83 quadrupole couplings of various elements lay typically 10% from the measured ones, and within 25% four times in five, though small ones can be far off."}, "notes": ["The gradients are for atoms at rest. Vzz is the tensor's principal value of largest size. A coupling is the size of eQVzz/h, for the isotope's tabulated quadrupole moment Q (Stone, IAEA, INDC(NDS)-0833, 2021). A site's number counts its element's sites in the structure's order.", "Spin–orbit coupling is left out, which can move the gradients at and beside Tl and Sb. In our tests it moved some heavy elements' by next to nothing, and Bi's in Bi₂Se₃ by over half.", "We haven't compared a gradient at Tl with measurement, so the known error doesn't cover it.", "The remaining notes are on the crystal's structure and ground state.", "Without spin–orbit coupling, the gap in r²SCAN+rVV10 of a halide of Tl or Pb is typically about 10% too narrow.", "With spin–orbit coupling a gap in r²SCAN+rVV10 is usually too narrow, so it needn't be nearer the real one than the gap without."], "values": {"sites": {"Na1": {"Vzz_1e21_V_per_m2": 0.144, "asymmetry": 0.0, "isotope": "23Na", "quadrupole_coupling_size_MHz": 0.362, "highest_NQR_line_MHz": 0.181}, "Na2": {"Vzz_1e21_V_per_m2": 0.064, "asymmetry": 0.0, "isotope": "23Na", "quadrupole_coupling_size_MHz": 0.162, "highest_NQR_line_MHz": 0.081}, "Tl": {"Vzz_1e21_V_per_m2": 3.23, "asymmetry": 0.0}, "Sb": {"Vzz_1e21_V_per_m2": -1.13, "asymmetry": 0.0, "isotope": "121Sb", "quadrupole_coupling_size_MHz": 14.8, "highest_NQR_line_MHz": 4.44}, "Br1": {"Vzz_1e21_V_per_m2": 21.7, "asymmetry": 0.3, "Vzz_axis": "towards a neighbouring Sb", "isotope": "79Br", "quadrupole_coupling_size_MHz": 162, "highest_NQR_line_MHz": 82.2}, "Br2": {"Vzz_1e21_V_per_m2": 24.8, "asymmetry": 0.16, "Vzz_axis": "towards a neighbouring Sb", "isotope": "79Br", "quadrupole_coupling_size_MHz": 185, "highest_NQR_line_MHz": 92.8}}}, "structure": {"cell": {"a": 7.452, "c": 20.242}, "sites": [["Na", "3a", 0, 0, 0], ["Na", "3a", 0, 0, 0.4799], ["Tl", "3a", 0, 0, 0.1918], ["Sb", "3a", 0, 0, 0.672], ["Br", "9b", 0.0012, 0.3439, 0.4134], ["Br", "9b", 0.0198, 0.6112, 0.2523]], "relaxed_in": "r²SCAN+rVV10", "starting_structure": "a calculated one from the Alexandria database"}, "ground_state": {"method": "r²SCAN+rVV10", "program": "dft", "energy_above_hull_meV_per_atom": 38, "magnetic_order": "none"}, "notes_on_the_results": {"notes": ["By Löwdin's projections, Br1's p orbital along the axis of Vzz holds 1.68 electrons, and the two across it 1.92 each on average; Br2's p orbital along the axis of Vzz holds 1.64 electrons, and the two across it 1.90 each on average. These counts move charge from anions to cations, so they compare only between sites with like neighbours, and to about 0.03 electron. In our tests such counts followed large changes of a gradient, but not always those of about 10%."]}, "run_times": {"this_property": ["r²SCAN+rVV10 single point with electric field gradients (10 atoms, 5×5×5 k-mesh): 31 s on 4 vCPUs (AMD EPYC).", "r²SCAN+rVV10 single point (10 atoms, 5×5×5 k-mesh): 30 s on 4 vCPUs (AMD EPYC).", "Together these used 4.1 vCPU-minutes."]}}